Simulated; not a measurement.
{"formula": "Mn2Al3Si3O11(OH)3", "space_group": "P2_1/m", "property": "the elastic constants, and the bulk, shear and Young's moduli", "method": {"name": "small strains, starting from the crystal as relaxed in BLYP", "program": "our DFT code", "run_in": "BLYP", "as_run": ["Our DFT code strained the relaxed crystal, in BLYP."], "in_general": "The cell is strained slightly along each independent direction, its atoms are relaxed, and the elastic constants are read from the stresses, in the ground state's own method and magnetic order. The moduli are Hill's means for a dense polycrystal at 0 K. They say how a perfect crystal gives at first, and nothing of when it yields or breaks. Our DFT code, VASP or ABINIT gives the forces and stresses, and our own scripts fit the constants to them. Outside our DFT code they also relax the atoms, and they correct VASP's stress for its cutoff.", "caveats": ["This is ideal sursassite. The mineral also holds some Ca, Mg and Fe."]}, "notes": ["Our DFT code strained the relaxed crystal, in BLYP."], "values": {"bulk_modulus_in_GPa": 116, "shear_modulus_in_GPa": 67, "Young's_modulus_in_GPa": 168}, "structure": {"cell": {"a": 8.848, "b": 5.858, "c": 9.879, "beta": 109.69}, "sites": [["Mn", "2e", 0.2549, 0.25, 0.3252], ["Mn", "2e", 0.3302, 0.25, 0.6912], ["Al", "2a", 0, 0, 0], ["Al", "2b", 0.5, 0, 0], ["Al", "2c", 0, 0, 0.5], ["H", "2e", 0.0512, 0.25, 0.7279], ["H", "2e", 0.2034, 0.25, 0.9668], ["H", "2e", 0.451, 0.25, 0.1739], ["Si", "2e", 0.6593, 0.25, 0.4885], ["Si", "2e", 0.7048, 0.25, 0.8044], ["Si", "2e", 0.809, 0.25, 0.1936], ["O", "2e", 0.0604, 0.25, 0.63], ["O", "2e", 0.0853, 0.25, 0.9248], ["O", "2e", 0.416, 0.25, 0.0663], ["O", "2e", 0.4965, 0.25, 0.3518], ["O", "2e", 0.5679, 0.25, 0.8876], ["O", "2e", 0.5956, 0.25, 0.6308], ["O", "2e", 0.9155, 0.25, 0.085], ["O", "2e", 0.9469, 0.25, 0.3608], ["O", "4f", 0.1876, 0.5175, 0.1665], ["O", "4f", 0.2272, 0.5139, 0.5001], ["O", "4f", 0.3068, 0.5239, 0.8349]], "relaxed_in": "BLYP", "starting_structure": "a measured one from the Crystallography Open Database"}, "notes_on_the_results": {"notes": ["Elastic constants in GPa (atoms relaxed under strains of about 1%, x along a and y in the plane of a and b, averaged over magnetic domains): C₁₁ = 184, C₁₂ = 74.1, C₁₃ = 71.5, C₂₂ = 252, C₂₃ = 47.7, C₃₃ = 238, C₄₄ = 44.4, C₅₅ = 71.2, C₆₆ = 81.7, C₁₅ = 23.5, C₂₅ = 22.4, C₃₅ = −0.5, C₄₆ = 18.6.", "A polycrystal, by Hill's mean: bulk modulus 116 GPa, shear modulus 66.8 GPa, Young's modulus 168 GPa, Poisson's ratio 0.26."]}, "run_times": {"this_calculation": ["Our DFT code, BLYP relaxation in a fixed cell for the elastic constants, 13 runs (100 atoms, 24 k-points, spin-polarised): from 63 s to 2.3 min (both of those: 5 steps) on 16 vCPUs, summing to 23 min."]}}